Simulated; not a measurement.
{"formula": "NdTm3S6", "space_group": "P2_1/m", "property": "large polarons", "method": {"name": "r²SCAN, by Fröhlich's model and Feynman's solution of it, from the band masses, the Born charges and the vibrations at Γ", "program": "our DFT code", "known_error": "In our tests on six simple semiconductors and halides, the electrons' coupling lay within 20% of the value that follows from measurements in five (listed by Devreese, arXiv:cond-mat/0004497) and was half of it in CuCl (whose measured phonon we took from memory), and holes, edges of d or f bands and compounds of Pb, Bi or Po weren't tested; none of those tests used our PAW files with 4f in the core."}, "notes": ["With 4f held in the core, the band edges are those of the other electrons, and the real crystal may have a 4f level between them.", "Masses are in electron masses, at the polar phonons' energy from each band edge, and α is the Fröhlich coupling. The model leaves out short-range forces, which can trap a carrier whatever its α.", "The remaining notes are on the crystal's structure and ground state.", "Nd and Tm are calculated as trivalent, with their 4f electrons held in the core, so those moments and levels are left out. Their PAW files are pslibrary's, regenerated with an added f projector that was set by agreement with VASP.", "Tm's empty 4f level may really lie below the conduction band, and narrow the gap.", "The gap in r²SCAN is typically 20 to 30% too narrow, by our tests."], "caution": "Some of these results are doubtful; see the notes after them.", "structure": {"cell": {"a": 10.956, "b": 3.937, "c": 11.219, "beta": 108.9}, "sites": [["Nd", "2e", 0.0495, 0.25, 0.1957], ["Tm", "2e", 0.1614, 0.25, 0.5871], ["Tm", "2e", 0.4419, 0.25, 0.333], ["Tm", "2e", 0.6798, 0.25, 0.0017], ["S", "2e", 0.1193, 0.25, 0.9637], ["S", "2e", 0.394, 0.25, 0.558], ["S", "2e", 0.4775, 0.25, 0.1118], ["S", "2e", 0.7332, 0.25, 0.7714], ["S", "2e", 0.8019, 0.25, 0.2513], ["S", "2e", 0.9183, 0.25, 0.5925]], "relaxed_in": "r²SCAN", "starting_structure": "a calculated one from the Materials Project"}, "values": {"electron_frohlich_coupling": 1.51, "electron_polaron_binding_meV": 58, "electron_polaron_mass_m_e": 0.92, "hole_frohlich_coupling": 1.63, "hole_polaron_binding_meV": 62, "hole_polaron_mass_m_e": 1.0, "mean_longitudinal_polar_phonon_meV": 38}, "ground_state": {"method": "r²SCAN", "program": "our DFT code", "energy_above_hull_meV_per_atom": 0, "magnetic_order_without_4f_moments": "none"}, "notes_on_the_results": {"notes": ["ε∞ is 6.34 and ε₀ is 15.4, and 1/ε∞ − 1/ε₀, as a mean over directions, is 0.0924. The longitudinal polar modes that screen most lie between 35 and 43 meV.", "Electrons, at Γ: the conductivity mass is 0.67, and α uses ⟨√m⟩² = 0.73. Summed over the polar modes, α is 1.51, and with a mean phonon of 37 meV the length √(ħ/2mω) is 11.8 Å. The polaron is bound by 57.6 meV, and its mass is 0.92. With the band's anisotropy, the coupling is taken to add to the polaron's mass as α = 1.69 would in a round band. By direction and band, the masses run from about 0.39 to 1.4 or more, so one mass stands for them only roughly.", "Holes, at Γ: the conductivity mass is 0.67, and α uses ⟨√m⟩² = 0.84. Summed over the polar modes, α is 1.63, and with a mean phonon of 38 meV the length √(ħ/2mω) is 11.0 Å. The polaron is bound by 62.4 meV, and its mass is 1.0. With the band's anisotropy, the coupling is taken to add to the polaron's mass as α = 2.14 would in a round band. By direction and band, the masses run from about 0.28 to 2.0 or more, so one mass stands for them only roughly.", "With so narrow a calculated gap, ε∞ and a light band's mass can be far off, and the polarons' values with them."]}, "run_times": {"this_property": ["Our DFT code, r²SCAN DFPT Γ-point phonons, permittivity and Born charges with their ground state (20 atoms, 48 k-points, 336-point k-mesh for the field's response in a reduced basis): 14 min on 16 vCPUs (AMD EPYC 9R45).", "Our DFT code, r²SCAN single point with band energies (20 atoms, 24 k-points, bands at 105 k-points): 18 s on 16 vCPUs (AMD EPYC).", "Together these used 3.9 vCPU-hours."]}}